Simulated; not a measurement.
{"formula": "Na6PoO6", "space_group": "R-3", "property": "refractive index and optical absorption", "method": {"name": "r²SCAN by independent particles, moved to HSE06's gap, without excitons, local fields, phonons or spin–orbit coupling", "program": "dft", "known_error": "In our tests on 54 crystals with direct gaps over 1.2 eV, it missed the refractive index measured below the gap by 3% on average, while Abbe numbers were about a quarter too high, and absorption near the edge was often only half the measured."}, "notes": ["If p, d or f levels of Po form a band edge, spin–orbit coupling mixes them, which can brighten a weak or forbidden transition, though not one that parity forbids.", "The onsets share the error of HSE06's gap. In our tests on 150 semiconductors to which it gave 1 to 4 eV, HSE06 missed the measured gap by 0.3 eV on average, and was up to about 1 eV too narrow in ionic ones.", "The remaining notes are on the crystal's structure and ground state.", "Nearly all the compounds of Po from which the hull is built are copies of like elements' compounds, so a missing competing phase is likelier than usual."], "caution": "The crystal's structure or ground state is in some doubt; see the notes after the results.", "structure": {"cell": {"a": 9.036, "c": 7.51}, "sites": [["Na", "18f", 0.0459, 0.2615, 0.6684], ["Po", "3a", 0, 0, 0], ["O", "18f", 0.0468, 0.2056, 0.1618]], "relaxed_in": "r²SCAN", "starting_structure": "a guess, made by putting other elements into another crystal's structure, with its cell estimated from like compounds, by learned potentials and a fit to DFT's volumes"}, "values": {"refractive_index_at_long_wavelengths": 1.78, "electronic_permittivity": 3.15, "refractive_index_at_589_nm": 1.85, "refractive_index_at_589_nm_by_polarisation": {"across c": 1.83, "along c": 1.88}, "birefringence_at_long_wavelengths": 0.046, "birefringence_at_589_nm": 0.055, "abbe_number": 12, "onset_of_direct_absorption_at_1_per_μm_eV": 3.14, "onset_above_band_gap_eV": 0.36, "onset_of_direct_absorption_at_10_per_μm_eV": 3.54, "direct_absorption_at_589_nm_per_μm": 0, "efficiency_of_an_ideal_solar_cell_0.5_μm_thick_by_direct_absorption_percent": 3.2}, "ground_state": {"method": "r²SCAN", "program": "dft", "energy_above_hull_meV_per_atom": 0, "magnetic_order": "none"}, "notes_on_the_results": {"notes": ["Every transition is moved up by 1.03 eV, which makes the least direct gap 2.91 eV, as in HSE06. The band gap in HSE06 is 2.79 eV, and without phonons nothing is absorbed between the two.", "The transition across r²SCAN's least direct gap, at Γ, is forbidden or nearly so: its Kane energy 2|p|²/m is under 0.01 eV. The first transition at that point whose mean Kane energy is 1 eV or more lies 0.25 eV higher.", "The polarisations' onsets lie close together: their spread, from where one reaches 1 per μm to where all do, is 0.02 eV.", "Up to 10 eV, the mean ε₂, smoothed by 0.1 eV, has peaks of 2.8 at 4.4 eV, 0.72 at 5.9 eV, 6.5 at 7.5 eV and 3.4 at 9.0 eV.", "Sunlight (AM1.5G) offers 3.2 mA/cm² above the band gap of 2.79 eV, of which a film 500 nm thick on a mirror, with no reflection at its front, absorbs 1.4 by direct transitions. With only the radiative loss of a perfect absorber with that gap, a film's efficiency would be 3.2%.", "The remaining notes are on the crystal's structure and ground state.", "Spin–orbit coupling narrows the gap in r²SCAN little, if at all. In our tests on such compounds of Pb, Bi or Po, that gap was typically 20 to 30% narrower than HSE06's, which may itself be too wide."]}, "run_times": {"this_property": ["HSE06 single point with band energies (13 atoms, 4×4×4 k-mesh, bands at 1 k-point): 37 s on 16 vCPUs (Intel Xeon).", "r²SCAN single point with independent-particle optics, 2 runs (13 atoms, 100 k-points): 9 s (1 k-point for the optics, 19 empty bands) and 1.9 min (39 empty bands, k·p interpolation between the k-points) on 4 vCPUs (AMD EPYC).", "Together these used 18 vCPU-minutes."]}}